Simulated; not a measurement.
{"formula": "KTl2LuF6", "space_group": "I4/m", "property": "relaxed structure and formation energy", "method": {"name": "r²SCAN", "program": "our DFT code", "known_error": "On oxides and halides in our tests, it missed measured formation enthalpies by 0.07 eV per atom and volumes by 1% on average. Its competing phases and elements may have used any of our builds. Put on one zero, their energies agreed within 0.13 meV per atom in nine of ten, but about one magnetic run in fifty ended in another state."}, "notes": ["A learned potential took the relaxation's first steps, and DFT finished it. No distortion of lower symmetry was looked for, except any that an order of spins or orbitals brings, so the crystal may be unstable against one.", "The values with spin–orbit coupling rest on a further run, with no atom moved. All the others leave it out. In our tests on six compounds, our DFT code and VASP differed by 0.01 eV per atom on average in the coupling's effect on the formation energy.", "The hull is built from a list of measured and predicted phases of these elements, in the same method. Most of those were relaxed by a learned potential and then loosely by DFT, which in a few left the potential's cell as it was.", "Without spin–orbit coupling, which lowers free atoms of Tl, Pb, Bi and Po, the cohesive energy is too high.", "A label such as F1 counts that element's sites, in the structure's order.", "The formation energy is relative to bcc K, hcp Tl, hcp Lu (ferromagnetic in r²SCAN, unlike the real metal; the moments lower that metal by about 25 meV per Lu atom) and F₂ molecules.", "Our list of phases has no other structure of this formula, so none was compared.", "Without spin–orbit coupling, the gap in r²SCAN of a halide of Tl or Pb is typically about 10% too narrow.", "With spin–orbit coupling a gap in r²SCAN is usually too narrow, so it needn't be nearer the real one than the gap without."], "values": {"formation_energy_eV_per_atom": -3.099, "energy_above_hull_meV_per_atom": 37, "cohesive_energy_eV_per_atom": 4.56, "band_gap_eV": 4.4, "gap_is_direct": false, "least_direct_gap_eV": 4.48, "density_g_per_cm3": 6.45, "volume_Å3_per_atom": 18.98, "magnetic_order": "none", "formation_energy_with_spin_orbit_eV_per_atom": -3.057, "band_gap_with_spin_orbit_eV": 3.75, "least_direct_gap_with_spin_orbit_eV": 3.75, "dimensions_of_bonding": 3, "is_polar": false, "nearest_neighbours_Å": {"Lu–F": 2.13, "K–F": 2.55, "Tl–F": 2.82}, "neighbours": {"K": "6 F (2 at 2.55 and 4 at 2.58 Å) [KF₆ octahedron]", "Tl": "8 F (4 at 2.82 and 4 at 3.19 Å) [4 more F at 3.77 Å]", "Lu": "6 F at 2.13 Å [LuF₆ octahedron]", "F1": "1 Lu at 2.13 Å, 1 K at 2.55 Å and 4 Tl at 3.19 Å", "F2": "1 Lu at 2.13 Å, 1 K at 2.58 Å and 2 Tl at 2.82 Å"}, "shortest_distances_of_other_pairs_Å": {"K–Tl": 3.95, "Tl–Lu": 3.95}, "lowest_mixture_of_other_formulas": [{"formula": "TlF", "space_group": "Pbcm", "share_of_atoms": 0.4, "formation_energy_eV_per_atom": -1.882, "structure_is_from": "the Materials Project"}, {"formula": "KLu2F7", "space_group": "C2/m", "share_of_atoms": 0.333, "formation_energy_eV_per_atom": -4.159, "structure_is_by_analogy": true}, {"formula": "K2LuF5", "space_group": "Pnma", "share_of_atoms": 0.267, "formation_energy_eV_per_atom": -3.738, "structure_is_from": "the Materials Project"}], "energy_above_that_mixture_meV_per_atom": 37}, "structure": {"cell": {"a": 6.369, "c": 9.358}, "sites": [["K", "2a", 0, 0, 0], ["Tl", "4d", 0, 0.5, 0.25], ["Lu", "2b", 0, 0, 0.5], ["F", "4e", 0, 0, 0.2724], ["F", "8h", 0.1993, 0.3529, 0]], "relaxed_in": "r²SCAN", "before_relaxation": {"source": "a calculated one, made by putting other elements into a structure from the Materials Project or the Crystallography Open Database and relaxing it with the learned potential PET-OMat", "space_group": "I4/m", "cell": {"a": 6.465, "c": 9.475}, "sites": [["K", "2a", 0, 0, 0], ["Tl", "4d", 0, 0.5, 0.25], ["Lu", "2b", 0, 0, 0.5], ["F", "4e", 0, 0, 0.2753], ["F", "8h", 0.205, 0.3533, 0]]}}, "notes_on_the_results": {"notes": ["Through its 8 F, Tl shares edges with 6 Tl and 4 Lu, and corners with 4 Tl. Through its 6 F, Lu shares edges with 8 Tl. That count leaves out K.", "No moments survive from a start with parallel spins.", "The band gap is indirect, from the zone-boundary point k = (0, 0, 1) to the zone-boundary point k = (0.5, 0.5, 0). The least direct gap lies at the zone-boundary point k = (0.5, 0.5, 0). Here k is in the reciprocal axes of the conventional cell."]}, "run_times": {"relaxation_and_ground_state": ["The learned potential PET-MAD, first guess at the structure, which DFT may not use (10 atoms): 10 s on 4 vCPUs (Intel Xeon).", "Our DFT code, r²SCAN single point, 2 runs (10 atoms): 6 s (4×4×4 k-mesh, spin-polarised) and 7 s (3×3×3 k-mesh) on 4 vCPUs.", "Our DFT code, r²SCAN relaxation (10 atoms, 4×4×4 k-mesh, 6 steps): 9 s on 4 vCPUs (AMD EPYC).", "Our DFT code, r²SCAN relaxation (10 atoms, 6×6×6 k-mesh, 2 steps): 5 s on 16 vCPUs (AMD EPYC).", "Our DFT code, r²SCAN single point with band energies, 2 runs (10 atoms, 4×4×4 k-mesh): 8 s (bands at 62 k-points) and 10 s (bands at 18 k-points) on 4 vCPUs.", "Our DFT code, r²SCAN+SOC single point with band energies (10 atoms, 3×3×3 k-mesh, bands at 9 k-points): 9 s on 4 vCPUs (AMD EPYC).", "Our DFT code, r²SCAN+SOC single point with band energies (10 atoms, 3×3×3 k-mesh, with a search for the band edges over many further k-points): 6 s on 16 vCPUs (AMD EPYC).", "Together these used 6.9 vCPU-minutes."]}}